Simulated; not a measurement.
{"series": "Loss of NMe2 from Si(NMe2)3Z as a radical, in the gas", "what_changes": "the ligand Z, which stays", "about": "These values are gathered from the members' own records, and the series may have further members that aren't given here. A pair of members is compared in the methods that have both. The methods disagree on it if two put it in opposite orders, each by more than any stated margin, and it's otherwise too close to tell if one is within that margin. Signs are counted likewise. A percentage is null where the mean size is within the margin. Agreement between methods doesn't show that they're right.", "quantities": [{"quantity": "the reaction's enthalpy at 298 K, in kJ/mol", "methods_and_checks": ["Single points, in Gaussian bases, on PBE0-D3(BJ) structures, with shared vibrational and spin–orbit terms. CCSD(T) is in a triple-zeta basis, with MP2's correction to quadruple zeta. A member may never have been made. The check that follows covers only the members that are marked as within it. On 36 measured main-group bond enthalpies (nearly all to H, halogens or alkyls, and none of them to Ga or In), ωB97M-V is off by a mean of 10 kJ/mol (3.1%), and passes the marks that were set beforehand."], "members": [{"member": "SiCp(NMe2)3 (Z = Cp)", "ωB97M-V": 411.5, "PBE0-D3(BJ)": 379.4, "r²SCAN-D4": 361.1, "ωB97M(2)": 410.0, "CCSD(T)": 406.1}, {"member": "SiH(NMe2)3 (Z = H)", "ωB97M-V": 410.5, "PBE0-D3(BJ)": 381.2, "r²SCAN-D4": 365.3, "ωB97M(2)": 411.7, "CCSD(T)": 408.0}, {"member": "SiMe(NMe2)3 (Z = Me)", "ωB97M-V": 416.4, "PBE0-D3(BJ)": 385.3, "r²SCAN-D4": 369.1, "ωB97M(2)": 415.4, "CCSD(T)": 411.8}, {"member": "SiEt(NMe2)3 (Z = Et)", "ωB97M-V": 413.9, "PBE0-D3(BJ)": 383.0, "r²SCAN-D4": 366.7, "ωB97M(2)": 413.0, "CCSD(T)": 409.1}, {"member": "Si(CF3)(NMe2)3 (Z = CF3, trifluoromethyl)", "ωB97M-V": 420.1, "PBE0-D3(BJ)": 389.1, "r²SCAN-D4": 372.5, "ωB97M(2)": 419.7, "CCSD(T)": 416.7}, {"member": "Si(SiH3)(NMe2)3 (Z = SiH3, silyl)", "ωB97M-V": 392.4, "PBE0-D3(BJ)": 365.3, "r²SCAN-D4": 349.0, "ωB97M(2)": 394.2, "CCSD(T)": 390.8}, {"member": "SiF(NMe2)3 (Z = F)", "ωB97M-V": 430.6, "PBE0-D3(BJ)": 400.1, "r²SCAN-D4": 384.6, "ωB97M(2)": 428.7, "CCSD(T)": 426.7}, {"member": "SiCl(NMe2)3 (Z = Cl)", "ωB97M-V": 418.4, "PBE0-D3(BJ)": 387.7, "r²SCAN-D4": 370.6, "ωB97M(2)": 417.9, "CCSD(T)": 414.1}, {"member": "SiBr(NMe2)3 (Z = Br)", "ωB97M-V": 412.3, "PBE0-D3(BJ)": 382.1, "r²SCAN-D4": 364.7, "ωB97M(2)": 412.3, "CCSD(T)": 409.3}, {"member": "SiI(NMe2)3 (Z = I)", "ωB97M-V": 404.7, "PBE0-D3(BJ)": 375.4, "r²SCAN-D4": 358.0, "ωB97M(2)": 405.5, "CCSD(T)": 402.2}, {"member": "Si(NH2)(NMe2)3 (Z = NH2, amido)", "ωB97M-V": 421.2, "PBE0-D3(BJ)": 390.4, "r²SCAN-D4": 373.9, "ωB97M(2)": 420.7, "CCSD(T)": 417.6}, {"member": "Si(NMe2)4 (Z = NMe2, dimethylamido)", "ωB97M-V": 422.7, "PBE0-D3(BJ)": 390.5, "r²SCAN-D4": 373.0, "ωB97M(2)": 420.9, "CCSD(T)": 417.8}, {"member": "Si(NMe2)3(NEtMe) (Z = NEtMe, ethylmethylamido)", "ωB97M-V": 424.2, "PBE0-D3(BJ)": 391.8, "r²SCAN-D4": 374.3, "ωB97M(2)": 421.8, "CCSD(T)": 418.6}, {"member": "Si(NMe2)3(NEt2) (Z = NEt2, diethylamido)", "ωB97M-V": 421.6, "PBE0-D3(BJ)": 389.4, "r²SCAN-D4": 371.1, "ωB97M(2)": 419.0, "CCSD(T)": 416.0}, {"member": "Si(NMe2)3(OH) (Z = OH, hydroxo)", "ωB97M-V": 424.5, "PBE0-D3(BJ)": 393.5, "r²SCAN-D4": 377.0, "ωB97M(2)": 422.8, "CCSD(T)": 420.2}, {"member": "Si(NMe2)3(OMe) (Z = OMe, methoxo)", "ωB97M-V": 428.2, "PBE0-D3(BJ)": 396.4, "r²SCAN-D4": 379.7, "ωB97M(2)": 425.7, "CCSD(T)": 423.2}, {"member": "Si(NMe2)3(OEt) (Z = OEt, ethoxo)", "ωB97M-V": 428.7, "PBE0-D3(BJ)": 396.4, "r²SCAN-D4": 379.7, "ωB97M(2)": 425.8, "CCSD(T)": 423.2}, {"member": "Si(NMe2)3(OiPr) (Z = OiPr, isopropoxo)", "ωB97M-V": 429.1, "PBE0-D3(BJ)": 396.7, "r²SCAN-D4": 379.6, "ωB97M(2)": 426.0, "CCSD(T)": 423.4}, {"member": "Si(NMe2)3(OtBu) (Z = OtBu, tert-butoxo)", "ωB97M-V": 426.5, "PBE0-D3(BJ)": 393.2, "r²SCAN-D4": 375.5, "ωB97M(2)": 422.8, "CCSD(T)": 420.4}, {"member": "Si(NMe2)3(OSiH3) (Z = OSiH3, siloxo)", "ωB97M-V": 429.0, "PBE0-D3(BJ)": 398.6, "r²SCAN-D4": 381.0, "ωB97M(2)": 426.4, "CCSD(T)": 423.6}, {"member": "Si(NMe2)3(acac) (Z = acac, acetylacetonato)", "ωB97M-V": 205.4, "PBE0-D3(BJ)": 184.9, "r²SCAN-D4": 168.5, "ωB97M(2)": 212.3, "CCSD(T)": 204.5}, {"member": "Si(NMe2)3(Me-amd) (Z = Me-amd, N,N'-dimethylacetamidinato)", "ωB97M-V": 362.4, "PBE0-D3(BJ)": 335.9, "r²SCAN-D4": 327.1, "ωB97M(2)": 366.6, "CCSD(T)": 364.3}], "agreement": {"margin": 4.0, "all methods": {"on_each_member's_sign": {"agree": 22, "disagree": 0}, "on_each_pair's_order": {"agree": 170, "disagree": 0, "too_close_to_tell": 61}}, "PBE0-D3(BJ) against ωB97M-V": {"on_each_member's_sign": {"agree": 22, "disagree": 0}, "on_each_pair's_order": {"agree": 179, "disagree": 0, "too_close_to_tell": 52}, "mean_difference": -30.4, "mean_absolute_difference_as_percent_of_the_mean_size": 7.5, "mean_absolute_difference_in_changes_between_members_as_percent_of_their_mean_size": 7.9}, "r²SCAN-D4 against ωB97M-V": {"on_each_member's_sign": {"agree": 22, "disagree": 0}, "on_each_pair's_order": {"agree": 174, "disagree": 0, "too_close_to_tell": 57}, "mean_difference": -46.9, "mean_absolute_difference_as_percent_of_the_mean_size": 11.5, "mean_absolute_difference_in_changes_between_members_as_percent_of_their_mean_size": 11.7}, "ωB97M(2) against ωB97M-V": {"on_each_member's_sign": {"agree": 22, "disagree": 0}, "on_each_pair's_order": {"agree": 173, "disagree": 0, "too_close_to_tell": 58}, "mean_difference": -0.686, "mean_absolute_difference_as_percent_of_the_mean_size": 0.5, "mean_absolute_difference_in_changes_between_members_as_percent_of_their_mean_size": 8.0}, "CCSD(T) against ωB97M-V": {"on_each_member's_sign": {"agree": 22, "disagree": 0}, "on_each_pair's_order": {"agree": 176, "disagree": 0, "too_close_to_tell": 55}, "mean_difference": -3.94, "mean_absolute_difference_as_percent_of_the_mean_size": 1.0, "mean_absolute_difference_in_changes_between_members_as_percent_of_their_mean_size": 6.2}}}, {"quantity": "the length of the bond that breaks, in Å", "methods_and_checks": ["Relaxed in PBE0-D3(BJ), in the DFT code. On 33 measured gas-phase bond lengths, PBE0-D3(BJ) is off by a mean of 0.009 Å (0.5%), and passes the marks that were set beforehand."], "members": [{"member": "SiCp(NMe2)3 (Z = Cp)", "PBE0-D3(BJ)": 1.726}, {"member": "SiH(NMe2)3 (Z = H)", "PBE0-D3(BJ)": 1.72}, {"member": "SiMe(NMe2)3 (Z = Me)", "PBE0-D3(BJ)": 1.723}, {"member": "SiEt(NMe2)3 (Z = Et)", "PBE0-D3(BJ)": 1.728}, {"member": "Si(CF3)(NMe2)3 (Z = CF3, trifluoromethyl)", "PBE0-D3(BJ)": 1.702}, {"member": "Si(SiH3)(NMe2)3 (Z = SiH3, silyl)", "PBE0-D3(BJ)": 1.725}, {"member": "SiF(NMe2)3 (Z = F)", "PBE0-D3(BJ)": 1.701}, {"member": "SiCl(NMe2)3 (Z = Cl)", "PBE0-D3(BJ)": 1.703}, {"member": "SiBr(NMe2)3 (Z = Br)", "PBE0-D3(BJ)": 1.703}, {"member": "SiI(NMe2)3 (Z = I)", "PBE0-D3(BJ)": 1.702}, {"member": "Si(NH2)(NMe2)3 (Z = NH2, amido)", "PBE0-D3(BJ)": 1.721}, {"member": "Si(NMe2)4 (Z = NMe2, dimethylamido)", "PBE0-D3(BJ)": 1.72}, {"member": "Si(NMe2)3(NEtMe) (Z = NEtMe, ethylmethylamido)", "PBE0-D3(BJ)": 1.721}, {"member": "Si(NMe2)3(NEt2) (Z = NEt2, diethylamido)", "PBE0-D3(BJ)": 1.722}, {"member": "Si(NMe2)3(OH) (Z = OH, hydroxo)", "PBE0-D3(BJ)": 1.716}, {"member": "Si(NMe2)3(OMe) (Z = OMe, methoxo)", "PBE0-D3(BJ)": 1.715}, {"member": "Si(NMe2)3(OEt) (Z = OEt, ethoxo)", "PBE0-D3(BJ)": 1.718}, {"member": "Si(NMe2)3(OiPr) (Z = OiPr, isopropoxo)", "PBE0-D3(BJ)": 1.718}, {"member": "Si(NMe2)3(OtBu) (Z = OtBu, tert-butoxo)", "PBE0-D3(BJ)": 1.719}, {"member": "Si(NMe2)3(OSiH3) (Z = OSiH3, siloxo)", "PBE0-D3(BJ)": 1.712}, {"member": "Si(NMe2)3(acac) (Z = acac, acetylacetonato)", "PBE0-D3(BJ)": 1.704}, {"member": "Si(NMe2)3(Me-amd) (Z = Me-amd, N,N'-dimethylacetamidinato)", "PBE0-D3(BJ)": 1.717}]}]}